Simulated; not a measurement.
{"formula": "Ge", "space_group": "Fd-3m", "property": "the optical frequencies, with the atoms that move in each", "method": {"name": "lattice dynamics at Γ, starting from the crystal as relaxed in r²SCAN+D4", "program": "our DFT code", "run_in": "r²SCAN+D4", "as_run": ["Our DFT code calculated the vibrations at Γ from displacements in r²SCAN+D4, for the relaxed crystal."], "in_general": "The harmonic frequencies at the zone centre of the primitive cell are calculated in the ground state's own method and magnetic order, for a metal or an insulator. They leave out the longitudinal shift, anharmonicity and the rest of the zone, so they can't show that a crystal is stable. Against 15 or more crystals' measurements, r²SCAN's and HSE06's highest frequency was typically 2 or 3% off, more if soft. Our DFT code gives the force constants, or VASP the forces on displaced atoms, from which our own scripts take them. The scripts impose the crystal's symmetry and the acoustic sum rule, and find the modes."}, "notes": ["Our DFT code calculated the vibrations at Γ from displacements in r²SCAN+D4, for the relaxed crystal."], "structure": {"origin_choice": 2, "cell": {"a": 5.654}, "sites": [["Ge", "8a", 0.125, 0.125, 0.125]], "relaxed_in": "r²SCAN+D4", "starting_structure": "a measured one from the Crystallography Open Database"}, "values": {"lowest_optical_vibration_at_Γ_in_cm⁻¹": 300, "highest_vibration_at_Γ_without_the_longitudinal_shift_in_cm⁻¹": 300}, "notes_on_the_results": {"notes": ["Optical vibrations at Γ in cm⁻¹: 300 (×3).", "The root mean square of all the frequencies at Γ, with the three acoustic ones as zero, is 212 cm⁻¹."]}, "run_times": {"this_calculation": ["Our DFT code, r²SCAN+D4 finite-difference Γ-point phonons with their ground state (2 atoms, 1,024 k-points): 4 s on 4 vCPUs (AMD EPYC)."]}}